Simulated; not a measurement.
{"formula": "Cu2MnSnTe2Se2", "space_group": "C2", "property": "magnetic ground state among collinear orders", "method": {"name": "r²SCAN+rVV10", "program": "dft", "known_error": "On insulators without a U in our tests, it told rightly whether a magnet has a net moment or is an antiferromagnet in 124 of 135, missed measured ordered moments by 0.4 μB on average, and gave an order to 9 of 22 that really have none. Its competing phases and elements may have used one too. Put on one zero, their energies agreed within 0.13 meV per atom in nine of ten, but about one magnetic run in fifty ended in another state."}, "notes": ["The moments are spins alone, and a site's is that within a sphere whose radius is about 0.4 of its atom's shortest bond.", "The values with spin–orbit coupling rest on a further run, with no atom moved and the spins started along c. All the others leave it out."], "caution": "Some of these results are doubtful; see the notes after them.", "values": {"magnetic_order": "antiferromagnetic", "kind_of_order_is_decided_in_this_method": true, "net_moment_μB_per_formula_unit": 0.0, "site_moments_μB": {"Mn": [4.22, -4.22]}, "with_spin_orbit": {"sizes_of_spin_moments_μB": {"Mn": 4.22}}, "without_it_on_the_same_k_points": {"sizes_of_spin_moments_μB": {"Mn": 4.22}}, "list_of_orders": [{"order": "the ground state's order (spins opposed in half of the Mn–Mn pairs at 5.94 Å, none at 7.22 Å and all at 7.26 Å)", "energy_meV_per_magnetic_atom": -15.9}, {"order": "spins opposed in half of the Mn–Mn pairs at 5.94 Å, half at 7.22 Å and half at 7.26 Å", "energy_meV_per_magnetic_atom": -15.2}, {"order": "spins opposed in half of the Mn–Mn pairs at 5.94 Å, all at 7.22 Å and none at 7.26 Å", "energy_meV_per_magnetic_atom": -13.8}, {"order": "spins opposed in none of the Mn–Mn pairs at 5.94 Å, all at 7.22 Å and all at 7.26 Å", "energy_meV_per_magnetic_atom": -6.9}, {"order": "spins opposed in all of the Mn–Mn pairs at 5.94 Å, half at 7.22 Å and half at 7.26 Å", "energy_meV_per_magnetic_atom": -6.7}, {"order": "parallel spins", "energy_meV_per_magnetic_atom": 0}]}, "structure": {"cell": {"a": 13.155, "b": 5.941, "c": 5.935, "beta": 116.25}, "sites": [["Cu", "4c", 0.2499, 0, 0.2749], ["Mn", "2a", 0, 0.4722, 0], ["Sn", "2b", 0, 0.0193, 0.5], ["Te", "4c", 0.1394, 0.7454, 0.8947], ["Se", "4c", 0.136, 0.2555, 0.3815]], "relaxed_in": "r²SCAN+rVV10", "starting_structure": "a calculated one from the Open Quantum Materials Database"}, "ground_state": {"method": "r²SCAN+rVV10", "program": "dft", "energy_above_hull_meV_per_atom": 54}, "notes_on_the_results": {"notes": ["By their coarse meshes of k-points, the list's energies can be several meV off.", "Spins are opposed in half of the Mn–Mn pairs at 5.94 Å and in none at 7.22 Å. The spins form alternating (001) layers, 5.3 Å apart.", "This is the lowest state found from six collinear starts. The list's distances and energies, per Mn, are from rougher runs with fewer k-points, on the structure relaxed from parallel spins. With the full k-points, and relaxed only where that promised a gain, this state lies 16.1 meV per Mn below parallel spins. Relaxing this order promised next to no gain, so its structure is the one to which the parallel start relaxed.", "The ground state's band edges weren't searched for again with spin–orbit coupling, so its gap with that may be too wide.", "Calculated moments can open a gap as narrow as this crystal's in one that is really a metal, as r²SCAN's do in TaSe₂, though a real gap may also be wider."]}}